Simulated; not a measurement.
{"formula": "Y3Pd4Zn4", "space_group": "Immm", "property": "Bader charges", "method": {"name": "r²SCAN, with Bader's analysis of the density", "program": "our DFT code", "known_error": "In our tests on over 100 crystals, our DFT code's and VASP's mean charges of an element differed by 0.01 e in the median, and by about 0.3 e at most, in perchlorates, where our DFT code's match a calculation with all the electrons."}, "notes": ["Sites are numbered by element in the order of the structure's list, and are given only where an element's atoms differ by 0.05 e or more.", "A Bader charge is not an oxidation state: in a salt it's usually smaller, and in an alloy it also counts how the atoms share the space.", "Our own script averages the atoms' charges, and gives any maximum of the density on a bond between two like atoms of a non-metal or metalloid to those atoms.", "Electrons between the atoms, as in an electride, count as an atom's unless the density has a maximum there."], "structure": {"cell": {"a": 4.069, "b": 7.235, "c": 14.029}, "sites": [["Y", "2a", 0, 0, 0], ["Y", "4j", 0.5, 0, 0.3722], ["Pd", "4h", 0, 0.1935, 0.5], ["Pd", "4i", 0, 0, 0.2176], ["Zn", "8l", 0, 0.3059, 0.3272]], "relaxed_in": "r²SCAN", "starting_structure": "a calculated one from the Alexandria database"}, "values": {"mean_charges_e": {"Y": 1.74, "Pd": -1.27, "Zn": -0.03}, "charges_of_unlike_sites_e": {"Y1": 1.78, "Y2": 1.72, "Pd1": -1.43, "Pd2": -1.12}, "mean_basin_volumes_Å3": {"Y": 15.7, "Pd": 24.0, "Zn": 15.8}}, "ground_state": {"method": "r²SCAN", "program": "our DFT code", "energy_above_hull_meV_per_atom": 31, "magnetic_order": "none"}, "repeats": [{"of": "Bader's analysis", "report": ["The program critic2 divided VASP's r²SCAN density of our DFT code's structure among the atoms by Bader's method.", "Bader charges, in e, as each element's mean: Y +1.73, Pd −1.27 and Zn −0.03.", "Where an element's atoms differ, their charges by site are: Y1 +1.78, Y2 +1.71, Pd1 −1.42 and Pd2 −1.12."]}], "run_times": {"this_property": ["Our DFT code, r²SCAN single point with Bader charges (11 atoms, 432 k-points): 39 s on 4 vCPUs (AMD EPYC)."]}}